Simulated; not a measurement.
{"material": "amorphous SiO₂/largely crystalline HfO₂ with an oxide layer of 75% Ti and 25% Yb", "family": "dipole layers between amorphous silica and largely crystalline hafnia", "design": {"dopant": "Ti", "codopant": "Yb", "share": 25}, "added_cations_1e14_per_cm2": {"Ti": 5.44, "Yb": 1.81}, "method": "Learned potentials made this structure. NEP89 quenched the two films, and PET-MAD relaxed them, and then, with every mass set to 25 u, melted the middle of the stack at 5000 K, held it at 3200 K for 4.5 ps, cooled it to 1400 K in 9 ps and then to 100 K, and relaxed it. r²SCAN in VASP at 420 eV (PAW, Γ point, dipole correction) then relaxed it for up to 12 steps, towards 0.12 eV/Å. Atoms tagged 0 stayed where the potentials put them, and those tagged 2 moved as one body. A threshold shift is the vacuum step of a blank, which is the same stack with a layer of HfO₂, less this stack's. The learned potential is poor for open 4f shells, so it melted Lu in place of Yb, and only the DFT relaxation tells the two apart. There Yb is trivalent, with its 4f electrons held in the core, so their levels are left out of the gap. Our DFT code has no PAW file of Eu, Gd or Yb with 4f in the core, so VASP calculated these cells. The undoped ones are our DFT code's.", "check_against_measurements": "This method missed its check: for six elements, differences between mean shifts were 0.32 V off, where 0.25 was allowed and predicting no change gives 0.44. That supports a large change's direction, and not its size. The other quantities are unchecked. Measured with Ti alone, in other stacks: about +0.25 V for 1 nm of its oxide (Maeng et al., Applied Physics Letters 96, 082905, 2010). No measured shift was compared for Yb.", "limits": "There is no silicon channel, gate metal or fixed charge, and the layer was put at the interface by hand. The potentials have no explicit long-range electrostatics. PET-MAD's energies favour large dipoles more than r²SCAN's do, so it probably exaggerates differences between layers. The slab's free faces can set its gap. The melt's height is fixed by an assumed volume for each oxide, which the added thickness mostly repeats.", "note": "This is one small glass. Its step scatters from glass to glass by 0.6 to 1.2 V, depending on the layer, so only the mean of many is a prediction. A state's shares are of its weight inside VASP's PAW spheres, and another division would give other shares.", "zero_of_the_shifts": "The blank only adds HfO₂ to HfO₂, which should shift nothing, yet its vacuum step lies 0.26 ± 0.05 V from that of the stack with no layer, for an unknown cause. So the zero of these shifts is unsure by about that much, and those from the blank were mostly more negative than the measured ones. This layer's mean shift is negative from the blank and positive from the stack with no layer, so the calculation doesn't show which way it moves a threshold.", "threshold_shift_of_all_cells_V": {"mean": -0.087, "standard_error": 0.07, "cells": 126, "mean_from_the_stack_with_no_layer": 0.182}, "r2SCAN": {"vacuum_step_hafnia_less_silica_eV": -0.774, "slab_gap_eV": 3.403, "highest_filled_state_shares": {"O": 0.91, "Si": 0.0, "Hf": 0.08, "Yb": 0.0, "Ti": 0.01}, "lowest_empty_state_shares": {"O": 0.08, "Si": 0.0, "Hf": 0.04, "Yb": 0.01, "Ti": 0.87}, "threshold_shift_V": 0.227, "largest_force_left_eV_per_angstrom": 0.077, "dopants": {"Ti": {"effective_coordination_number": 4.11, "oxygen_bond_angstrom": 1.853, "share_of_its_oxygens_on_Si": 0.22, "share_of_its_oxygens_on_Hf": 0.57}, "Yb": {"effective_coordination_number": 5.04, "oxygen_bond_angstrom": 2.174, "share_of_its_oxygens_on_Si": 0.27, "share_of_its_oxygens_on_Hf": 0.55}}, "Si_O_Si_bridges": 43, "oxygens_on_one_Si": 10, "O_O_bonds": 0}, "structure_from_the_learned_potentials": {"cell_angstrom": [10.5, 10.5, 29.0], "elements": "O O Si Si O O O O O Si O O O Si Si Si O O Si O Si O O Si O Si O Si O O O O O O O Si Si O Si O Si Si Si O O O Si Si O Si O O O O Si O O Si O O O O O O Si O O O O O Si O Hf O O O O Hf Hf Hf O O O O O Hf O Hf O Hf O O O O Hf Hf O O Hf O O O Hf Hf Hf O O O O Hf O O Hf O O Hf Hf O O O O O O O O Hf O Hf O O O O Hf O O O Hf Hf O Hf O O Hf O O O O Yb O Ti O O O O Ti Ti O O O Ti O Ti O O Ti Yb O", "tags": "01011100010100111110101100111011011000000010000101000001101110110101001122121222111121212111222212121112122211222112112212211112111212212221121211111111111111111111111", "positions_angstrom": [[4.548, 9.423, 6.271], [9.784, 3.453, 9.36], [1.286, 8.733, 8.88], [0.228, 2.181, 9.804], [1.351, 1.878, 18.319], [3.979, 2.084, 11.144], [8.358, 1.677, 8.441], [8.595, 7.397, 7.734], [8.01, 4.345, 7.546], [4.278, 5.407, 9.974], [7.079, 8.586, 5.781], [9.907, 0.994, 10.555], [4.397, 6.359, 8.658], [4.321, 5.8, 7.161], [5.146, 7.291, 12.288], [1.725, 9.211, 11.942], [9.303, 8.962, 9.9], [5.557, 2.893, 16.195], [9.422, 5.962, 11.646], [0.946, 1.65, 8.423], [9.383, 7.483, 9.172], [2.76, 8.645, 8.192], [5.894, 1.358, 9.697], [8.117, 4.612, 13.985], [8.089, 6.135, 5.555], [7.242, 4.876, 6.202], [5.141, 1.18, 13.66], [4.585, 2.435, 9.671], [4.51, 8.662, 11.791], [6.336, 0.711, 5.299], [5.032, 6.099, 11.197], [2.72, 5.097, 10.255], [6.229, 2.314, 7.338], [6.704, 7.632, 12.521], [0.443, 5.456, 11.47], [0.662, 1.818, 6.812], [0.393, 9.435, 6.205], [3.767, 2.085, 8.273], [6.037, 2.273, 5.741], [2.039, 2.406, 6.236], [8.977, 3.139, 8.01], [6.831, 1.205, 8.339], [9.518, 10.025, 11.131], [0.237, 0.528, 5.906], [6.647, 10.227, 7.718], [4.456, 2.57, 5.6], [3.451, 2.866, 6.856], [8.072, 8.4, 12.847], [1.895, 8.942, 5.763], [1.656, 4.425, 11.284], [9.952, 2.892, 6.727], [6.951, 3.549, 5.229], [3.434, 4.455, 7.138], [9.718, 8.455, 5.612], [8.378, 7.651, 6.147], [2.086, 7.947, 12.836], [1.266, 2.918, 10.764], [3.227, 8.516, 6.618], [8.112, 9.809, 11.936], [9.579, 7.719, 16.519], [2.582, 0.045, 12.436], [3.613, 6.975, 6.291], [6.674, 5.32, 13.98], [5.034, 3.984, 9.652], [6.135, 9.835, 6.221], [8.826, 6.314, 10.151], [0.512, 7.299, 9.057], [9.274, 7.362, 12.461], [0.296, 9.447, 7.818], [5.799, 5.492, 6.595], [5.165, 5.35, 14.495], [1.712, 9.3, 10.316], [1.385, 0.21, 22.241], [5.22, 8.965, 21.762], [7.566, 7.228, 20.108], [0.017, 0.214, 23.714], [8.169, 8.885, 14.341], [9.222, 1.96, 23.341], [1.384, 7.21, 22.24], [9.222, 8.959, 23.344], [4.078, 8.109, 15.864], [6.359, 1.918, 18.418], [1.745, 0.124, 20.18], [0.125, 3.46, 16.278], [5.265, 7.213, 23.72], [5.195, 7.276, 17.178], [8.077, 0.21, 23.769], [3.014, 5.288, 19.627], [2.497, 1.96, 21.957], [8.193, 5.314, 19.673], [1.726, 3.701, 20.188], [2.636, 1.954, 14.427], [0.018, 7.213, 23.714], [8.077, 3.711, 23.768], [3.969, 8.959, 23.345], [6.634, 7.211, 22.246], [1.629, 6.93, 15.708], [10.47, 5.466, 21.757], [9.336, 2.048, 15.736], [7.745, 1.961, 21.958], [7.39, 9.567, 18.058], [9.406, 0.456, 19.708], [5.619, 3.911, 17.903], [1.384, 3.711, 22.24], [0.418, 10.446, 18.437], [8.076, 7.21, 23.771], [5.265, 0.212, 23.719], [7.746, 5.462, 21.957], [8.127, 3.101, 14.498], [2.774, 1.955, 19.732], [7.748, 8.96, 21.958], [5.266, 3.712, 23.72], [3.969, 5.46, 23.346], [7.063, 7.512, 16.478], [1.731, 5.238, 18.157], [3.97, 1.959, 23.347], [3.164, 9.062, 19.69], [4.859, 8.649, 18.687], [10.47, 8.965, 21.757], [5.219, 5.465, 21.763], [2.321, 7.193, 20.05], [0.017, 3.712, 23.712], [2.824, 3.711, 23.768], [10.039, 8.614, 18.913], [2.393, 4.067, 12.656], [8.081, 2.035, 19.557], [3.996, 3.395, 19.021], [6.634, 0.21, 22.247], [4.15, 0.463, 19.437], [6.814, 3.835, 20.035], [1.984, 9.105, 18.104], [2.825, 0.21, 23.769], [8.338, 9.337, 16.224], [10.47, 1.965, 21.755], [2.498, 8.961, 21.954], [9.384, 3.684, 19.861], [9.221, 5.46, 23.342], [6.633, 3.711, 22.246], [5.218, 1.966, 21.762], [0.235, 3.703, 18.198], [7.578, 0.746, 15.654], [2.824, 7.21, 23.767], [8.343, 9.121, 19.809], [2.497, 5.461, 21.956], [5.176, 0.191, 16.702], [8.926, 5.503, 15.091], [1.83, 9.643, 15.043], [0.859, 7.2, 17.678], [10.41, 1.256, 14.253], [3.571, 2.778, 13.157], [4.586, 3.954, 13.946], [8.967, 2.387, 17.797], [4.486, 6.641, 13.682], [0.175, 9.698, 12.25], [8.489, 6.261, 16.637], [2.595, 7.953, 14.745], [8.668, 4.788, 12.461], [7.236, 5.197, 17.84], [4.643, 5.813, 18.573], [5.732, 0.121, 18.446], [9.917, 0.068, 16.699], [1.514, 0.571, 14.05], [9.646, 5.684, 18.151], [5.03, 5.466, 16.097], [5.846, 1.318, 15.428], [4.777, 0.181, 11.901], [6.908, 0.185, 20.188]]}, "structure_after_r2SCAN": {"cell_angstrom": [10.5, 10.5, 29.0], "elements": "O O Si Si O O O O O Si O O O Si Si Si O O Si O Si O O Si O Si O Si O O O O O O O Si Si O Si O Si Si Si O O O Si Si O Si O O O O Si O O Si O O O O O O Si O O O O O Si O Hf O O O O Hf Hf Hf O O O O O Hf O Hf O Hf O O O O Hf Hf O O Hf O O O Hf Hf Hf O O O O Hf O O Hf O O Hf Hf O O O O O O O O Hf O Hf O O O O Hf O O O Hf Hf O Hf O O Hf O O O O Yb O Ti O O O O Ti Ti O O O Ti O Ti O O Ti Yb O", "tags": "01011100010100111110101100111011011000000010000101000001101110110101001122121222111121212111222212121112122211222112112212211112111212212221121211111111111111111111111", "positions_angstrom": [[4.548, 9.423, 6.271], [9.788, 3.458, 9.354], [1.286, 8.733, 8.88], [0.228, 2.186, 9.808], [1.263, 2.07, 18.228], [3.954, 2.146, 11.12], [8.358, 1.677, 8.441], [8.595, 7.397, 7.734], [8.01, 4.345, 7.546], [4.226, 5.412, 9.963], [7.079, 8.586, 5.781], [9.896, 1.001, 10.535], [4.397, 6.359, 8.658], [4.321, 5.8, 7.161], [5.133, 7.338, 12.263], [1.739, 9.263, 11.937], [9.323, 8.973, 9.891], [5.68, 3.144, 16.147], [9.392, 5.999, 11.641], [0.946, 1.65, 8.423], [9.382, 7.491, 9.17], [2.76, 8.645, 8.192], [5.889, 1.384, 9.691], [8.092, 4.708, 13.997], [8.089, 6.135, 5.555], [7.242, 4.876, 6.202], [5.132, 1.398, 13.57], [4.583, 2.467, 9.66], [4.561, 8.748, 11.791], [6.336, 0.711, 5.299], [4.883, 6.12, 11.226], [2.658, 5.067, 10.149], [6.229, 2.314, 7.338], [6.73, 7.565, 12.369], [0.399, 5.454, 11.455], [0.662, 1.818, 6.812], [0.393, 9.435, 6.205], [3.767, 2.085, 8.273], [6.037, 2.273, 5.741], [2.039, 2.406, 6.236], [8.977, 3.139, 8.01], [6.831, 1.205, 8.339], [9.522, 10.039, 11.123], [0.237, 0.528, 5.906], [6.647, 10.227, 7.718], [4.456, 2.57, 5.6], [3.451, 2.866, 6.856], [8.03, 8.408, 12.798], [1.895, 8.942, 5.763], [1.629, 4.447, 11.25], [9.952, 2.892, 6.727], [6.951, 3.549, 5.229], [3.434, 4.455, 7.138], [9.718, 8.455, 5.612], [8.378, 7.651, 6.147], [2.128, 8.003, 12.82], [1.244, 2.917, 10.795], [3.227, 8.516, 6.618], [8.105, 9.824, 11.9], [9.56, 7.885, 16.385], [2.598, 0.108, 12.4], [3.613, 6.975, 6.291], [6.67, 5.45, 14.119], [5.032, 4.014, 9.639], [6.135, 9.835, 6.221], [8.803, 6.336, 10.143], [0.512, 7.299, 9.057], [9.288, 7.416, 12.445], [0.296, 9.447, 7.818], [5.799, 5.492, 6.595], [5.136, 5.486, 14.547], [1.709, 9.314, 10.31], [1.247, 0.432, 22.099], [5.082, 9.186, 21.62], [7.457, 7.439, 19.979], [-0.122, 0.435, 23.572], [7.999, 8.914, 14.288], [9.084, 2.181, 23.2], [1.246, 7.432, 22.098], [9.084, 9.18, 23.202], [4.116, 8.292, 15.848], [6.278, 2.14, 18.372], [1.64, 0.342, 20.068], [0.1, 3.586, 16.189], [5.127, 7.434, 23.578], [5.188, 7.448, 17.189], [7.939, 0.431, 23.628], [2.911, 5.488, 19.522], [2.359, 2.182, 21.816], [8.118, 5.526, 19.582], [1.616, 3.905, 20.069], [2.622, 2.062, 14.389], [-0.121, 7.434, 23.573], [7.938, 3.932, 23.626], [3.831, 9.18, 23.203], [6.495, 7.432, 22.104], [1.66, 7.062, 15.705], [10.332, 5.687, 21.615], [9.328, 2.158, 15.672], [7.607, 2.182, 21.816], [7.302, 9.779, 17.932], [9.295, 0.643, 19.619], [5.556, 4.123, 17.872], [1.246, 3.932, 22.099], [0.312, 10.652, 18.356], [7.938, 7.431, 23.629], [5.127, 0.433, 23.577], [7.608, 5.683, 21.815], [8.08, 3.184, 14.463], [2.677, 2.17, 19.627], [7.609, 9.181, 21.816], [5.127, 3.933, 23.578], [3.831, 5.681, 23.204], [7.038, 7.677, 16.461], [1.651, 5.424, 18.051], [3.832, 2.18, 23.205], [3.056, 9.29, 19.574], [4.762, 8.887, 18.59], [10.332, 9.186, 21.616], [5.081, 5.686, 21.621], [2.195, 7.41, 19.894], [-0.122, 3.933, 23.571], [2.686, 3.932, 23.626], [9.914, 8.823, 18.785], [2.43, 4.18, 12.6], [8.008, 2.239, 19.456], [3.882, 3.613, 18.913], [6.496, 0.431, 22.105], [4.022, 0.679, 19.308], [6.716, 4.062, 19.93], [1.878, 9.332, 18.005], [2.687, 0.431, 23.627], [8.281, 9.47, 16.139], [10.332, 2.186, 21.614], [2.36, 9.182, 21.812], [9.282, 3.885, 19.742], [9.083, 5.681, 23.201], [6.495, 3.932, 22.104], [5.08, 2.187, 21.62], [0.167, 3.882, 18.093], [7.573, 0.852, 15.534], [2.686, 7.431, 23.626], [8.229, 9.33, 19.689], [2.359, 5.682, 21.814], [5.112, 0.482, 16.582], [8.976, 5.583, 15.051], [1.817, 9.758, 15.0], [0.793, 7.402, 17.631], [10.385, 1.38, 14.164], [3.601, 2.894, 13.152], [4.562, 4.101, 13.977], [8.92, 2.532, 17.71], [4.51, 6.777, 13.704], [0.188, 9.746, 12.243], [8.467, 6.424, 16.553], [2.636, 8.083, 14.739], [8.573, 4.87, 12.449], [7.17, 5.398, 17.772], [4.581, 6.042, 18.584], [5.628, 0.336, 18.337], [9.863, 0.223, 16.599], [1.496, 0.68, 13.991], [9.587, 5.886, 18.08], [4.924, 5.637, 16.138], [5.893, 1.573, 15.335], [4.769, 0.273, 11.88], [6.796, 0.378, 20.066]]}, "run_times": ["melt and quench of 2 cells with the learned potential PET-MAD, 64 runs (167 atoms): 2,597 to 5,814 s each on 4 vCPUs (AMD EPYC, Intel Xeon).", "r²SCAN relaxation in VASP, 128 runs (167 atoms): 1,083 to 16,173 s each on 16 vCPUs (AMD EPYC, Intel Xeon).", "HSE06 single point in VASP, 4 runs (167 atoms): 1,856 to 2,210 s each on 16 vCPUs (AMD EPYC, Intel Xeon)."]}